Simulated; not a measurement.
{"formula": "CaAgF6", "space_group": "P-1", "property": "orbital make-up of the electronic states", "method": {"name": "r²SCAN, with Löwdin's projections of the states", "program": "our DFT code", "known_error": "In our tests on 61 crystals, our DFT code and VASP agreed within 0.05 eV on a centre and 1 point on a share nine times in ten, but another choice of orbitals often changes a share by 10 to 60% of itself, and typically moves a centre by 0.1 eV, or by 0.3 for an early metal's d and 0.7 for a metal's p."}, "notes": ["Our DFT code projects the states on free atoms' orbitals, made orthogonal by Löwdin's method, and our own script averages over energy, so counts and shares are approximate.", "A shell's centre is the mean energy of the middle 80% of its filled states, over all its element's atoms, and its marks are the means around their 10% and 90% points. Its count includes its share of the bonds, so a formally empty shell has one too.", "What a shell has below the lowest energy that is counted, as in the 2s bands of N, O and F, is left out, so its count can be short.", "Energies are from the valence-band top, and states are counted down to −12 eV. A shell may have gaps between its marks, so its centre is a mean and needn't be a level. Weight in a distant band can pull a mark far out, and the centre too.", "The shares of the highest filled and the lowest empty state are means over any states that are degenerate with them. Those within 0.3 eV can differ, since a flatter band nearby can outweigh that state.", "The rest of the states lies in shells that aren't named, such as most elements' outer s, or in no orbital, as between the atoms. Most metals' empty p shells aren't projected on, so their neighbours' counts and shares take in part of that weight.", "The empty d shell of Ca is projected on for the shares, and not for the counts.", "The d shell of Ca is wide enough to take in part of the neighbours' states, so its weight in the filled states can be too high.", "The remaining notes are on the crystal's structure and ground state.", "r²SCAN can choose the wrong magnetic order, or give one to a crystal that really has none."], "caution": "The crystal's structure or ground state is in some doubt; see the notes after the results.", "values": {"filled_shells": {"Ag 4d": {"electrons_per_atom": 8.6, "centre_eV": -4.69, "lower_mark_eV": -6.5, "upper_mark_eV": -1.3}, "F 2p": {"electrons_per_atom": 5.6, "centre_eV": -2.37, "lower_mark_eV": -4.9, "upper_mark_eV": -1.2}}, "shares_within_0.3_eV_of_the_valence_band_top_percent": {"F 2p": 65, "Ag 4d": 32, "Ca 3d": 1, "the rest": 2}, "shares_within_0.3_eV_of_the_conduction_band_bottom_percent": {"F 2p": 60, "Ag 4d": 37, "Ca 3d": 1, "the rest": 2}, "shares_of_the_highest_filled_state_percent": {"F 2p": 69, "Ag 4d": 29, "the rest": 2}, "shares_of_the_lowest_empty_state_percent": {"F 2p": 60, "Ag 4d": 36, "Ca 3d": 1, "the rest": 3}}, "structure": {"cell": {"a": 4.275, "b": 5.257, "c": 5.612, "alpha": 73.69, "beta": 66.84, "gamma": 78.31}, "sites": [["Ag", "1a", 0, 0, 0], ["Ca", "1h", 0.5, 0.5, 0.5], ["F", "2i", 0.0388, 0.7074, 0.3412], ["F", "2i", 0.3391, 0.8194, 0.7379], ["F", "2i", 0.3134, 0.2411, 0.9462]], "relaxed_in": "r²SCAN", "starting_structure": "a calculated one from the Alexandria database"}, "ground_state": {"method": "r²SCAN", "program": "our DFT code", "energy_above_hull_meV_per_atom": 37, "magnetic_order": "antiferromagnetic"}, "notes_on_the_results": {"notes": ["The remaining notes are on the crystal's structure and ground state.", "Without a U, the gap in r²SCAN of a compound with moments on an open d shell can be several times too narrow."]}, "run_times": {"this_property": ["Our DFT code, r²SCAN single point with density of states, 2 runs (16 atoms, 150 k-points, 990-point k-mesh for the density of states, spin-polarised): 95 s to 1.8 min each on 16 vCPUs (AMD EPYC).", "Of these, the runs added for the analysis of the shells (methods run: r²SCAN) used 25 vCPU-minutes.", "Of these, the runs added for the analysis of the band edges (methods run: r²SCAN) used 29 vCPU-minutes.", "A calculation may also rest on runs that weren't added for it."]}}